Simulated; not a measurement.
{"formula": "ScTi4Ni5", "space_group": "P4/mmm", "property": "magnetic ground state among collinear orders", "method": {"name": "r²SCAN", "program": "dft", "known_error": "On metals of V to Ni other than oxides and halides in our tests, it told rightly whether a magnet has a net moment or is an antiferromagnet in 82 of 96, made strong magnets' net moments 14% too large on average, and gave moments to 13 of 22 that have no magnetic order. Its competing phases and elements may have used any of our builds. Put on one zero, their energies agreed within 0.13 meV per atom in nine of ten, but about one magnetic run in fifty ended in another state."}, "notes": ["The moments are spins alone, and a site's is that within a sphere whose radius is about 0.4 of its atom's shortest bond.", "A label such as Ni1 counts that element's sites, in the structure's order.", "Plain r²SCAN's moments in the antiferromagnetic metals that we tested were about right where the measured ones are large, but 1 to 2 μB too high where those are about 2 μB or less. Plain r²SCAN also gives moments, small or large, to many metals that have no magnetic order."], "caution": "Some of these results are doubtful; see the notes after them.", "values": {"magnetic_order": "antiferromagnetic", "kind_of_order_is_decided_in_this_method": true, "net_moment_μB_per_formula_unit": 0.0, "site_moments_μB": {"Ni1": [0.58, -0.58], "Ni3": [0.52, -0.52]}, "list_of_orders": [{"order": "the ground state's order (spins opposed in none of the Ni1–Ni3 pairs at 2.84 Å, all of the Ni1–Ni1 pairs at 3.05 Å and all of the Ni3–Ni3 pairs at 9.23 Å)", "energy_meV_per_magnetic_atom": -9.8}, {"order": "spins opposed in none of the Ni1–Ni3 pairs at 2.84 Å, all of the Ni1–Ni1 pairs at 3.05 Å and none of the Ni3–Ni3 pairs at 9.23 Å", "energy_meV_per_magnetic_atom": -9.5}, {"order": "spins opposed in all of the Ni1–Ni3 pairs at 2.84 Å, all of the Ni1–Ni1 pairs at 3.05 Å and all of the Ni3–Ni3 pairs at 9.23 Å", "energy_meV_per_magnetic_atom": -6.7}, {"order": "parallel spins (0.3 μB on Ti and 0.2 μB on Ni)", "energy_meV_per_magnetic_atom": 0}]}, "structure": {"cell": {"a": 3.052, "c": 14.931}, "sites": [["Sc", "1a", 0, 0, 0], ["Ti", "2g", 0, 0, 0.2086], ["Ti", "2g", 0, 0, 0.4037], ["Ni", "1d", 0.5, 0.5, 0.5], ["Ni", "2h", 0.5, 0.5, 0.1252], ["Ni", "2h", 0.5, 0.5, 0.3094]], "relaxed_in": "r²SCAN", "starting_structure": "a calculated one from the Alexandria database"}, "ground_state": {"method": "r²SCAN", "program": "dft", "energy_above_hull_meV_per_atom": 46}, "notes_on_the_results": {"notes": ["By their coarse meshes of k-points, the list's energies can be several meV off.", "Spins are parallel out to 2.85 Å, and opposed in all of the Ni1–Ni1 pairs at 3.05 Å and in all of the Ni3–Ni3 pairs at 3.05 Å. Only some starts reach its moments, and DFT often gives such a metal moments that the real one lacks, so this one's may not be real.", "This is the lowest state found from 18 collinear starts. The list's distances and energies, per magnetic atom, are from rougher runs with fewer k-points, on one structure close to the final one. With the two compared states relaxed and with the full k-points, this state lies 9.9 meV per magnetic atom below parallel spins. The list leaves out further states, from −6.0 up. The atoms that count as magnetic here are 3/5 of the Ni.", "Parallel spins gain 7.5 meV per magnetic atom over the state without moments, to which they first led, when they are relaxed from the opposed order's symmetrised structure and larger moments. That shifts atoms by up to 0.06 Å, and the gain includes any tilts or other moves that come with it. The comparison of the orders is with that state."]}}